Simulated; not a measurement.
{"formula": "CaMg2Rh", "space_group": "Cmcm", "property": "relaxed structure and formation energy", "method": {"name": "r²SCAN", "program": "dft", "known_error": "On alloys and other crystals with few anions or none in our tests, it missed measured formation enthalpies by 0.05 eV per atom and volumes by 1.5% on average. Its competing phases and elements may have used any of our builds. Put on one zero, their energies agreed within 0.13 meV per atom in nine of ten, but about one magnetic run in fifty ended in another state."}, "notes": ["A learned potential took the relaxation's first steps, and DFT finished it. No distortion of lower symmetry was looked for, except any that an order of spins or orbitals brings, so the crystal may be unstable against one.", "The hull is built from a list of measured and predicted phases of these elements, in the same method. Most of those were relaxed by a learned potential and then loosely by DFT, which in a few left the potential's cell as it was.", "In our tests the cohesive energies of 22 transition metals missed by 0.4 eV per atom on average, and a compound carries its elements' errors in proportion.", "The states at the Fermi level are averaged over about 0.1 eV.", "The formation energy is relative to fcc Ca, hcp Mg and fcc Rh."], "values": {"formation_energy_eV_per_atom": -0.37, "energy_above_hull_meV_per_atom": 15, "cohesive_energy_eV_per_atom": 3.11, "band_gap_eV": 0.0, "states_at_fermi_level_per_eV_per_atom": 0.42, "unenhanced_sommerfeld_coefficient_mJ_per_K2_per_mol_of_atoms": 1.0, "density_g_per_cm3": 3.58, "volume_Å3_per_atom": 22.21, "magnetic_order": "none", "dimensions_of_bonding": 3, "is_polar": false, "nearest_neighbours_Å": {"Mg–Rh": 2.71, "Ca–Rh": 3.02}, "neighbours": {"Ca": "3 Rh (1 at 3.02 and 2 at 3.07 Å) and 10 Mg (2 at 3.32, 4 at 3.45 and 4 at 3.46 Å)", "Mg": "3 Rh (2 at 2.71 and 1 at 2.72 Å), 4 Mg (2 at 2.99, 1 at 3.01 and 1 at 3.51 Å) and 5 Ca (1 at 3.32, 2 at 3.45 and 2 at 3.46 Å)", "Rh": "6 Mg (4 at 2.71 and 2 at 2.72 Å) and 3 Ca (1 at 3.02 and 2 at 3.07 Å)"}, "lowest_mixture_of_other_formulas": [{"formula": "Ca2Mg3Rh2", "space_group": "C2/m", "share_of_atoms": 0.656, "formation_energy_eV_per_atom": -0.384, "structure_is_from": "OQMD"}, {"formula": "Ca3Mg12Rh4", "space_group": "P6_3/mmc", "share_of_atoms": 0.297, "formation_energy_eV_per_atom": -0.321, "structure_is_by_analogy": true}, {"formula": "CaMg2", "space_group": "P6_3/mmc", "share_of_atoms": 0.047, "formation_energy_eV_per_atom": -0.131, "structure_is_from": "the Materials Project"}], "energy_above_that_mixture_meV_per_atom": -16}, "structure": {"cell": {"a": 4.253, "b": 10.461, "c": 7.987}, "sites": [["Ca", "4c", 0, 0.0562, 0.25], ["Mg", "8f", 0, 0.3387, 0.0613], ["Rh", "4c", 0, 0.7673, 0.25]], "relaxed_in": "r²SCAN", "before_relaxation": {"source": "a calculated one from the Alexandria database", "space_group": "Cmcm", "cell": {"a": 4.265, "b": 10.482, "c": 8.039}, "sites": [["Ca", "4c", 0, 0.0566, 0.25], ["Mg", "8f", 0, 0.3402, 0.0605], ["Rh", "4c", 0, 0.7679, 0.25]]}}, "notes_on_the_results": {"notes": ["The crystal lies 15 meV per atom above another structure of this formula, one built by analogy with a form of CaRhGa₂, in space group Pnma. That structure has a formation energy of −0.385 eV per atom and 21.9 Å³ per atom, and is listed with 16 atoms in its primitive cell. On its own mesh of k-points, that structure's gap is zero in r²SCAN.", "No lower state came from starting with parallel or opposed spins."]}, "run_times": {"relaxation_and_ground_state": ["The learned potential PET-MAD, first guess at the structure, which DFT may not use (8 atoms): 13 s on 4 vCPUs (Intel Xeon).", "r²SCAN single point, 7 runs (8 atoms): from 11 s (72 k-points, spin-polarised) to 32 s (240 k-points, spin-polarised, light settings) on 4 vCPUs, summing to 1.9 min.", "r²SCAN single point, 4 runs (16 atoms, spin-polarised, light settings): from 9 s (120 k-points) to 17 s (128 k-points) on 16 vCPUs (AMD EPYC), summing to 45 s.", "r²SCAN relaxation, 2 runs (8 atoms): 8 s (240 k-points, 5 steps) and 9 s (480 k-points, 4 steps) on 16 vCPUs (AMD EPYC).", "r²SCAN single point with band energies (8 atoms, 240 k-points, bands at 244 k-points): 9 s on 16 vCPUs (AMD EPYC).", "Together these used 27 vCPU-minutes."]}}